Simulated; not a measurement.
{"formula": "NbSi", "space_group": "P2_12_12_1", "property": "relaxed structure and formation energy", "method": {"name": "r²SCAN", "program": "dft", "known_error": "On alloys and other crystals with few anions or none in our tests, it missed measured formation enthalpies by 0.05 eV per atom and volumes by 1.5% on average. Its competing phases and elements may have used any of our builds. Put on one zero, their energies agreed within 0.13 meV per atom in nine of ten, but about one magnetic run in fifty ended in another state."}, "notes": ["A learned potential took the relaxation's first steps, and DFT finished it. No distortion of lower symmetry was looked for, except any that an order of spins or orbitals brings, so the crystal may be unstable against one.", "The hull is built from a list of measured and predicted phases of these elements, in the same method. Most of those were relaxed by a learned potential and then loosely by DFT, which in a few left the potential's cell as it was.", "In our tests the cohesive energies of 22 transition metals missed by 0.4 eV per atom on average, and a compound carries its elements' errors in proportion.", "The states at the Fermi level are averaged over about 0.1 eV.", "A label such as Nb1 counts that element's sites, in the structure's order.", "The formation energy is relative to bcc Nb and diamond Si."], "values": {"formation_energy_eV_per_atom": -0.541, "energy_above_hull_meV_per_atom": 110, "cohesive_energy_eV_per_atom": 6.09, "band_gap_eV": 0.0, "states_at_fermi_level_per_eV_per_atom": 0.36, "unenhanced_sommerfeld_coefficient_mJ_per_K2_per_mol_of_atoms": 0.85, "density_g_per_cm3": 6.39, "volume_Å3_per_atom": 15.73, "magnetic_order": "none", "dimensions_of_bonding": 3, "is_polar": false, "nearest_neighbours_Å": {"Si–Si": 2.45, "Nb–Si": 2.55}, "neighbours": {"Nb1": "6 Si at 2.58 to 2.68 Å and 8 Nb at 3.00 to 3.39 Å", "Nb2": "7 Si at 2.55 to 2.89 Å and 8 Nb at 3.05 to 3.39 Å", "Si1": "2 Si at 2.45 and 2.85 Å and 6 Nb at 2.55 to 2.67 Å", "Si2": "2 Si at 2.45 and 2.85 Å and 7 Nb at 2.62 to 2.89 Å"}, "lowest_mixture_of_other_formulas": [{"formula": "Nb5Si3", "space_group": "I4/mcm", "share_of_atoms": 0.571, "formation_energy_eV_per_atom": -0.738, "structure_is_from": "the Materials Project"}, {"formula": "NbSi2", "space_group": "P6_422", "share_of_atoms": 0.429, "formation_energy_eV_per_atom": -0.535, "structure_is_from": "the Materials Project"}], "energy_above_that_mixture_meV_per_atom": 110}, "structure": {"cell": {"a": 5.008, "b": 5.407, "c": 9.291}, "sites": [["Nb", "4a", 0.1188, 0.1146, 0.223], ["Nb", "4a", 0.1252, 0.3855, 0.551], ["Si", "4a", 0.112, 0.5076, 0.8159], ["Si", "4a", 0.1455, 0.887, 0.4709]], "relaxed_in": "r²SCAN", "before_relaxation": {"source": "a calculated one from the Alexandria database", "space_group": "P2_12_12_1", "cell": {"a": 5.027, "b": 5.435, "c": 9.327}, "sites": [["Nb", "4a", 0.1182, 0.1145, 0.2226], ["Nb", "4a", 0.1266, 0.386, 0.5511], ["Si", "4a", 0.111, 0.5093, 0.8157], ["Si", "4a", 0.1478, 0.8873, 0.47]]}}, "notes_on_the_results": {"notes": ["Another structure of this formula, one from Alexandria in space group Cmcm, lies 68 meV per atom below the crystal. That structure has a formation energy of −0.610 eV per atom and 15.4 Å³ per atom, and is listed with 4 atoms in its primitive cell. On its own mesh of k-points, that structure's gap is zero in r²SCAN.", "No lower state came from starting with parallel spins."]}, "run_times": {"relaxation_and_ground_state": ["The learned potential PET-MAD, first guess at the structure, which DFT may not use (16 atoms): 15 s on 4 vCPUs (Intel Xeon).", "r²SCAN single point, 2 runs (16 atoms): 20 s (144 k-points, light settings) and 30 s (48 k-points, spin-polarised) on 4 vCPUs (Intel Xeon).", "r²SCAN single point, 3 runs (16 atoms): from 11 s (392 k-points) to 14 s (144 k-points, spin-polarised, light settings) on 16 vCPUs, summing to 38 s.", "r²SCAN relaxation (16 atoms, 150 k-points, 8 steps): 13 s on 16 vCPUs (AMD EPYC).", "r²SCAN single point with band energies (16 atoms, 180 k-points, bands at 180 k-points): 11 s on 16 vCPUs (AMD EPYC).", "Together these used 21 vCPU-minutes."]}}